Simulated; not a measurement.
{"formula": "Bi2ZnO6", "space_group": "P4_2/mnm", "property": "optical response and colour of a metal", "method": {"name": "r²SCAN", "program": "dft", "known_error": "In our tests on 21 metals, its reflectance near 633 nm missed the measured one by 4 percentage points in the median, but by 19 to 28 in copper, TiN and AuAl₂, and in an earlier test by 38 in VN."}, "notes": ["The spectrum is that of independent particles, without local fields or spin–orbit coupling. The free electrons' damping isn't calculated, but taken as 0.1 eV. The transitions between bands are smeared by 0.1 eV, and their lifetimes, which would smooth peaks and dips, are left out.", "A reflectance is a flat surface's at normal incidence, and the colour is that of its mirror reflection in daylight. They and ε are means over polarisations. The film is free-standing and has that mean ε, and the sunlight is AM1.5G. The sphere is far smaller than the wavelength, and a value for a range is a mean over photon energy."], "caution": "Some of these results are doubtful; see the notes after them.", "values": {"unscreened_plasma_energy_of_free_electrons_eV": null, "polarisation_of_plasmon_and_onset": "none, as they are those of the mean ε", "lowest_plasmon_eV": null, "interband_onset_eV": 0.69, "reflectance_percent": {"450 nm": 22, "550 nm": 21, "633 nm": 21, "650 nm": 21}, "permittivity_at_633_nm": {"ε1": 6.4, "ε2": 2.8}, "interband_ε2": {"0.5 eV": 0.44, "0.75 eV": 1.4, "1 eV": 2.4, "1.25 eV": 2.6, "1.5 eV": 2.6, "2 eV": 2.9, "3 eV": 3.7, "5 eV": 2.6}, "colour_CIELAB": {"L*": 53, "a*": 1, "b*": -1, "C*": 2}, "sunlight_absorbed_by_an_opaque_piece_percent": 78, "daylight_through_a_10_nm_film_percent": 69, "width_of_hyperbolic_range_eV": 0.0, "absorption_of_a_small_sphere_in_water_um2_per_um3": {"400 to 700 nm": 8.6, "700 to 1350 nm": 3.4}, "mean_interband_ε2_from_800_to_2500_nm": 2.0}, "structure": {"cell": {"a": 4.853, "c": 9.78}, "sites": [["Bi", "4e", 0, 0, 0.3328], ["Zn", "2a", 0, 0, 0], ["O", "4f", 0.3029, 0.3029, 0], ["O", "8j", 0.3074, 0.3074, 0.3346]], "relaxed_in": "r²SCAN", "starting_structure": "a guess, made by putting other elements into another crystal's structure, and relaxing or resizing it with learned potentials"}, "ground_state": {"method": "r²SCAN", "program": "dft", "energy_above_hull_meV_per_atom": 48, "magnetic_order": "none"}, "notes_on_the_results": {"notes": ["In this method it is a semimetal, whose few free carriers depend on how the Fermi level is smeared. Their plasma energy comes out about 0.6 eV, which is too rough to count as a value, and the plasmon gets none either.", "Up to 8 eV, the mean ε₂ of the transitions between bands has local peaks of 5.4 at 4.3 eV and 3.3 at 5.8 eV. It first reaches 1 at 0.69 eV.", "At 633 nm, depending on the polarisation, it reflects 20% across c and 25% along c, a contrast of 5 points.", "Between 0.5 and 5 eV, a small sphere of it in water absorbs with its most prominent peak at 4.52 eV, where its cross-section for each volume is 44 μm² per μm³ and ε is 1.2 + 4.2i for the polarisation that absorbs most. The sphere's plasmon needs ε₁ near −3.5 and a small ε₂.", "The remaining notes are on the crystal's structure and ground state.", "The ground state's bands, in r²SCAN, touch or overlap only slightly, and that functional can close a real gap."]}, "run_times": {"this_property": ["r²SCAN single point with independent-particle optics (18 atoms, 294 k-points, 73 empty bands): 76 min on 4 vCPUs (AMD EPYC)."]}}